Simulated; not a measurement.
{"formula": "Ca2MnIrO6", "space_group": "P2_1/m", "property": "magnetic ordering temperature, exchange couplings and magnons", "method": {"name": "r²SCAN linear response, with a classical Monte Carlo", "program": "The DFT code and UppASD 6.0.2", "known_error": "On insulators it came within a fifth of the measured ordering temperature for 10 of 16 in our first test, but within a quarter for only 3 of 11 in a second, where it gave 0.5 to 5 times the measured one."}, "notes": ["The spins are turned slightly, with all the electrons free to relax, and the energy is mapped on E = −Σ J e·e over pairs of unit vectors, so a positive J favours parallel spins.", "The response is on a k-mesh of 450 points, with 212 empty bands and a smearing of 0.1 eV.", "The response leaves out the U with which the crystal was relaxed.", "The Curie–Weiss temperature is much rougher than an ordering temperature, and can have the wrong sign where couplings compete.", "An element's sites are numbered as they come in the structure.", "The values leave out spin–orbit coupling.", "The remaining notes are on the crystal's structure and ground state.", "The magnetic orders were compared without spin–orbit coupling, which is strong on Ir, and can change which is lowest.", "r²SCAN+U can choose the wrong magnetic order, or give one to a crystal that really has none."], "caution": "The crystal's structure or ground state is in some doubt; see the notes after the results.", "values": {"curie_temperature_K": null}, "structure": {"cell": {"a": 5.364, "b": 7.535, "c": 5.634, "beta": 91.78}, "sites": [["Ca", "2e", 0.0202, 0.25, 0.4288], ["Ca", "2e", 0.4938, 0.25, 0.9475], ["Mn", "2a", 0, 0, 0], ["Ir", "2d", 0.5, 0, 0.5], ["O", "2e", 0.6148, 0.25, 0.544], ["O", "2e", 0.9149, 0.25, 0.0273], ["O", "4f", 0.2164, 0.0502, 0.6881], ["O", "4f", 0.3003, 0.0502, 0.2007]], "relaxed_in": "r²SCAN+U (U = 1.7 eV on Mn)", "starting_structure": "a calculated one from the Open Quantum Materials Database"}, "ground_state": {"method": "r²SCAN+U", "program": "dft", "energy_above_hull_meV_per_atom": 33, "magnetic_order": "ferrimagnetic"}, "notes_on_the_results": {"notes": ["Since this calculation closes the gap, none of the figures below is given as a value.", "In this calculation it is a metal, although the ground state has a gap, so what follows are a metal's couplings and may be far from the insulator's. Its spins are Mn 2.00 μB, with what they induce around them. The moments on Ir (0.70 μB) and O3 (0.19 μB) count as induced, and not as spins.", "The chief couplings in meV, each with the first atom's number of such neighbours: Mn–Mn +6.5 (2 at 3.77 Å), +9.1 (2 at 5.36 Å), +7.4 (2 at 5.63 Å), +1.3 (2 at 7.53 Å), +4.7 (2 at 7.66 Å), +11.7 (2 at 7.90 Å).", "All of one atom's couplings add up to: Mn +81.0 meV. The model fades them out between 7 and 14 Å, and each sum is of the faded ones, though the chief couplings are given whole.", "In the model this order is stable against every small turn, so no spiral, canting or other order lies lower.", "In a classical Monte Carlo (UppASD) it orders at 245 K, against 313 K in mean field. The Curie–Weiss temperature is +313 K.", "Magnons, by UppASD's linear spin-wave theory without anisotropy: their band is 127 meV wide, and the stiffness D of ħω = Dq² is 427 meV Å², the geometric mean of three principal values that run from 160 to 910. That is an exchange stiffness A of 3.0 pJ/m. The higher magnons would be broadened by the electrons' spin flips.", "The remaining notes are on the crystal's structure and ground state.", "The crystal has moments on Ir, which has no U, and in our tests on such compounds so narrow a gap in r²SCAN+U was typically a seventh of HSE06's."]}, "run_times": {"this_property": ["r²SCAN single point (20 atoms, 72 k-points, spin-polarised, light settings): 22 s on 16 vCPUs (Intel Xeon).", "r²SCAN single point with exchange couplings (20 atoms, 450 k-points, spin-polarised): 1.8 h on 16 vCPUs (Intel Xeon).", "UppASD, classical Heisenberg Monte Carlo temperature scan with the model's ground state and spin waves (2 spins and 106 couplings per cell, supercells of some thousands of spins): 17 s on 16 vCPUs (AMD EPYC).", "Together these used 30 vCPU-hours."]}}